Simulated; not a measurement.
{"formula": "Cu3Sn", "space_group": "Pmmn", "property": "relaxed structure and formation energy", "method": {"name": "r²SCAN", "program": "dft", "known_error": "On alloys and other crystals with few anions or none in our tests, it missed measured formation enthalpies by 0.05 eV per atom and volumes by 1.5% on average."}, "notes": ["A learned potential took the relaxation's first steps, and DFT finished it. No distortion of lower symmetry was looked for, except any that an order of spins or orbitals brings, so the crystal may be unstable against one.", "The values with spin–orbit coupling rest on a further run, with no atom moved. All the others leave it out.", "The hull is built from a list of measured and predicted phases of these elements, in the same method. Most of those were relaxed by a learned potential and then loosely by DFT, which in a few left the potential's cell as it was.", "In our tests the cohesive energies of 22 transition metals missed by 0.4 eV per atom on average, and a compound carries its elements' errors in proportion.", "The states at the Fermi level are averaged over about 0.1 eV.", "A label such as Cu1 counts that element's sites, in the structure's order.", "The formation energy is relative to fcc Cu and grey Sn.", "r²SCAN puts grey tin, the reference for Sn, about 0.1 eV per atom too far below white tin, the metal (against the real difference in Mehl et al., arXiv:2010.07168). So a metal's formation energy can be about 0.1 eV too high for each Sn atom, as our fit to measured intermetallics also finds, with a wide scatter. That changes its energy above the hull only where elemental Sn is a competing phase."], "values": {"formation_energy_eV_per_atom": 0.032, "energy_above_hull_meV_per_atom": 32, "cohesive_energy_eV_per_atom": 3.7, "band_gap_eV": 0.0, "states_at_fermi_level_per_eV_per_atom": 0.26, "unenhanced_sommerfeld_coefficient_mJ_per_K2_per_mol_of_atoms": 0.62, "density_g_per_cm3": 9.16, "volume_Å3_per_atom": 14.03, "magnetic_order": "none", "formation_energy_with_spin_orbit_eV_per_atom": 0.034, "band_gap_with_spin_orbit_eV": 0.0, "states_at_fermi_level_with_spin_orbit_per_eV_per_atom": 0.26, "dimensions_of_bonding": 3, "is_polar": false, "nearest_neighbours_Å": {"Cu–Cu": 2.58, "Cu–Sn": 2.7}, "neighbours": {"Cu1": "8 Cu (2 at 2.58, 4 at 2.62 and 2 at 2.97 Å) and 4 Sn (2 at 2.74 and 2 at 2.75 Å) [anticuboctahedron]", "Cu2": "8 Cu at 2.58 to 2.97 Å and 4 Sn (2 at 2.70, 1 at 2.74 and 1 at 2.76 Å) [anticuboctahedron]", "Sn": "12 Cu at 2.70 to 2.76 Å [anticuboctahedron]"}, "shortest_distances_of_other_pairs_Å": {"Sn–Sn": 3.79}, "lowest_mixture_of_other_formulas": [{"formula": "Cu", "share_of_atoms": 0.75}, {"formula": "Sn", "share_of_atoms": 0.25}], "energy_above_that_mixture_meV_per_atom": 32}, "measured": ["Measured on Cu3Sn (Cmcm): band gap 0 eV (metallic, no gap).", "Measured on Cu3Sn (phase not stated): band gap 0 eV (a metal, no gap).", "Measured: density 8.9 g/cm³ (orthorhombic Cu3Ti type).", "Measured: formation enthalpy -32.8 kJ/mol, or -0.085 eV/atom (orthorhombic Cu3Ti type).", "Measured: formation enthalpy -32.8 kJ/mol (orthorhombic Cu3Ti type).", "Measured: volume 14.05 Å³/atom (diffraction)."], "structure": {"origin_choice": 2, "cell": {"a": 4.264, "b": 5.482, "c": 4.8}, "sites": [["Cu", "2a", 0.25, 0.25, 0.2022], ["Cu", "4e", 0.25, 0.5035, 0.6549], ["Sn", "2b", 0.25, 0.75, 0.1573]], "relaxed_in": "r²SCAN", "before_relaxation": {"source": "a calculated one from the Materials Project", "space_group": "Pmmn", "origin_choice": 2, "cell": {"a": 4.324, "b": 5.433, "c": 4.765}, "sites": [["Cu", "2a", 0.25, 0.25, 0.199], ["Cu", "4e", 0.25, 0.5005, 0.6558], ["Sn", "2b", 0.25, 0.75, 0.1588]]}}, "notes_on_the_results": {"notes": ["Another structure of this formula, one from the Materials Project in space group P6_3/mmc, lies 5 meV per atom below the crystal. That structure has a formation energy of 0.026 eV per atom and 14.0 Å³ per atom, and is listed with 8 atoms in its primitive cell. On its own mesh of k-points, that structure's gap is zero in r²SCAN. The Materials Project or the COD lists a sample in that space group.", "The relaxed crystal is itself among the listed phases, one from the Materials Project, and the Materials Project or the COD lists a sample in its space group.", "No lower state came from starting with parallel spins."]}, "run_times": {"relaxation_and_ground_state": ["r²SCAN single point, 5 runs (8 atoms): from 15 s (300 k-points, light settings) to 78 s (300 k-points, spin-polarised, light settings) on 4 vCPUs, summing to 2.9 min.", "r²SCAN relaxation (8 atoms, 336 k-points, 6 steps): 17 s on 16 vCPUs (AMD EPYC).", "r²SCAN single point with band energies (8 atoms, 384 k-points, bands at 320 k-points): 13 s on 16 vCPUs (Intel Xeon).", "r²SCAN single point with density of states (8 atoms, 216 k-points, 1,728-point k-mesh for the density of states): 12 s on 16 vCPUs (Intel Xeon).", "r²SCAN+SOC single point with density of states (8 atoms, 216 k-points, 1,728-point k-mesh for the density of states): 89 s on 16 vCPUs (AMD EPYC).", "Together these used 46 vCPU-minutes."]}}